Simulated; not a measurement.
{"formula": "SrCaSn2Br8", "space_group": "P2/m", "property": "orbital make-up of the electronic states", "method": {"name": "r²SCAN+rVV10, with Löwdin's projections of the states", "program": "our DFT code", "known_error": "In our tests on 61 crystals, our DFT code and VASP agreed within 0.05 eV on a centre and 1 point on a share nine times in ten, but another choice of orbitals often changes a share by 10 to 60% of itself, and typically moves a centre by 0.1 eV, or by 0.3 for an early metal's d and 0.7 for a metal's p."}, "notes": ["Our DFT code projects the states on free atoms' orbitals, made orthogonal by Löwdin's method, and our own script averages over energy, so counts and shares are approximate.", "A shell's centre is the mean energy of the middle 80% of its filled states, over all its element's atoms, and its marks are the means around their 10% and 90% points. Its count includes its share of the bonds, so a formally empty shell has one too.", "Energies are from the valence-band top, and states are counted down to −17 eV. A shell may have gaps between its marks, so its centre is a mean and needn't be a level. Weight in a distant band can pull a mark far out, and the centre too.", "The shares of the highest filled and the lowest empty state are means over any states that are degenerate with them. Those within 0.3 eV can differ, since a flatter band nearby can outweigh that state.", "The rest of the states lies in shells that aren't named, such as most elements' outer s, or in no orbital, as between the atoms. Most metals' empty p shells aren't projected on, so their neighbours' counts and shares take in part of that weight.", "The empty d shells of Sr and Ca are projected on for the shares, and not for the counts.", "The d shells of Sr and Ca are wide enough to take in part of the neighbours' states, so their weight in the filled states can be too high.", "These states are calculated without spin–orbit coupling, which would split Br 4p and Sn 5p.", "The remaining notes are on the crystal's structure and ground state.", "The gap of a halide in r²SCAN+rVV10 is typically 25 to 35% too narrow, by our tests."], "values": {"filled_shells": {"Sn 5s": {"electrons_per_atom": 2.0, "centre_eV": -4.93, "lower_mark_eV": -7.1, "upper_mark_eV": -0.3}, "Sn 5p": {"electrons_per_atom": 1.4, "centre_eV": null, "lower_mark_eV": null, "upper_mark_eV": -2.5}, "Br 4p": {"electrons_per_atom": 5.6, "centre_eV": -2.25, "lower_mark_eV": -3.6, "upper_mark_eV": -1.1}}, "shares_within_0.3_eV_of_the_valence_band_top_percent": {"Br 4p": 68, "Sn 5s": 28, "Ca 3d": 1, "Sr 4d": 1, "the rest": 2}, "shares_within_0.3_eV_of_the_conduction_band_bottom_percent": {"Sn 5p": 76, "Br 4p": 9, "Ca 3d": 2, "Sr 4d": 1, "the rest": 12}, "shares_of_the_highest_filled_state_percent": {"Br 4p": 69, "Sn 5s": 27, "Ca 3d": 1, "Sr 4d": 1, "the rest": 1}, "shares_of_the_lowest_empty_state_percent": {"Sn 5p": 76, "Br 4p": 6, "Ca 3d": 2, "Sr 4d": 1, "the rest": 15}}, "structure": {"cell": {"a": 6.672, "b": 8.855, "c": 7.015, "beta": 90.31}, "sites": [["Sr", "1a", 0, 0, 0], ["Ca", "1b", 0, 0.5, 0], ["Sn", "2l", 0.5, 0.2553, 0.5], ["Br", "2m", 0.2522, 0, 0.6421], ["Br", "2n", 0.2423, 0.5, 0.656], ["Br", "4o", 0.2497, 0.2611, 0.1482]], "relaxed_in": "r²SCAN+rVV10", "starting_structure": "a calculated one from the Alexandria database"}, "ground_state": {"method": "r²SCAN+rVV10", "program": "our DFT code", "energy_above_hull_meV_per_atom": 51, "magnetic_order": "none"}, "notes_on_the_results": {"notes": ["Part of Sn 5p lies far down, among the s bands, which pull its lower mark down to −14.4 eV, and can pull its centre too, which comes out at −4.44 eV, so neither is given as a value."]}, "run_times": {"this_property": ["Our DFT code, r²SCAN+rVV10 single point with density of states, 2 runs (12 atoms, 48 k-points, 504-point k-mesh for the density of states): 31 to 45 s each on 16 vCPUs (Intel Xeon).", "Of these, the runs added for the analysis of the shells (methods run: r²SCAN+rVV10) used 8.3 vCPU-minutes.", "Of these, the runs added for the analysis of the band edges (methods run: r²SCAN+rVV10) used 12 vCPU-minutes.", "A calculation may also rest on runs that weren't added for it."]}}